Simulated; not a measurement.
{"formula": "CuGa2Se3Cl", "space_group": "Cm", "property": "orbital make-up of the electronic states", "method": {"name": "r²SCAN+rVV10, with Löwdin's projections of the states", "program": "our DFT code", "known_error": "In our tests on 61 crystals, our DFT code and VASP agreed within 0.05 eV on a centre and 1 point on a share nine times in ten, but another choice of orbitals often changes a share by 10 to 60% of itself, and typically moves a centre by 0.1 eV, or by 0.3 for an early metal's d and 0.7 for a metal's p."}, "notes": ["Our DFT code projects the states on free atoms' orbitals, made orthogonal by Löwdin's method, and our own script averages over energy, so counts and shares are approximate.", "A shell's centre is the mean energy of the middle 80% of its filled states, over all its element's atoms, and its marks are the means around their 10% and 90% points. Its count includes its share of the bonds, so a formally empty shell has one too.", "The shares of the highest filled and the lowest empty state are means over any states that are degenerate with them. Those within 0.3 eV can differ, since a flatter band nearby can outweigh that state.", "The rest of the states lies in shells that aren't named, such as most elements' outer s, or in no orbital, as between the atoms. Most metals' empty p shells aren't projected on, so their neighbours' counts and shares take in part of that weight.", "These states are calculated without spin–orbit coupling, which would split Se 4p.", "The remaining notes are on the crystal's structure and ground state.", "r²SCAN binds monovalent Cu in halides too weakly against divalent Cu and the metal, by 0.3 to 0.5 eV for each Cu atom in our tests against measurement. So it makes the real CuCl, CuBr and CuI unstable, and halides with less Cu too stable.", "r²SCAN+rVV10 puts Cu's and Ag's filled d levels too high, so such a compound's gap is typically 0.6 to 1.1 eV too narrow, and can close."], "values": {"filled_shells": {"Cu 3d": {"electrons_per_atom": 9.8, "centre_eV": -1.73, "lower_mark_eV": -3.7, "upper_mark_eV": -0.8}, "Ga 4s": {"electrons_per_atom": 1.0, "centre_eV": -8.1, "lower_mark_eV": -14.4, "upper_mark_eV": -4.7}, "Ga 4p": {"electrons_per_atom": 1.6, "centre_eV": null, "lower_mark_eV": null, "upper_mark_eV": -2.5}, "Se 4p": {"electrons_per_atom": 4.5, "centre_eV": -3.77, "lower_mark_eV": -6.7, "upper_mark_eV": -1.4}, "Cl 3p": {"electrons_per_atom": 5.4, "centre_eV": -4.57, "lower_mark_eV": -6.6, "upper_mark_eV": -2.7}}, "shares_within_0.3_eV_of_the_valence_band_top_percent": {"Cu 3d": 49, "Se 4p": 46, "Ga 4p": 2, "Cl 3p": 1, "the rest": 2}, "shares_within_0.3_eV_of_the_conduction_band_bottom_percent": {"Ga 4s": 36, "Se 4p": 28, "Ga 4p": 4, "Cl 3p": 3, "Cu 3d": 2, "the rest": 25}, "shares_of_the_highest_filled_state_percent": {"Se 4p": 50, "Cu 3d": 47, "Cl 3p": 1, "Ga 4p": 1, "the rest": 1}, "shares_of_the_lowest_empty_state_percent": {"Ga 4s": 37, "Se 4p": 25, "Cu 3d": 3, "Ga 4p": 2, "Cl 3p": 2, "the rest": 31}}, "structure": {"cell": {"a": 12.69, "b": 3.849, "c": 6.833, "beta": 98.92}, "sites": [["Cu", "2a", 0, 0, 0], ["Ga", "2a", 0.2477, 0, 0.7411], ["Ga", "2a", 0.4921, 0, 0.4877], ["Se", "2a", 0.4384, 0, 0.8122], ["Se", "2a", 0.6879, 0, 0.5351], ["Se", "2a", 0.9277, 0, 0.297], ["Cl", "2a", 0.1881, 0, 0.0303]], "relaxed_in": "r²SCAN+rVV10", "starting_structure": "a calculated one, made by putting other elements into a structure from the Materials Project or the Crystallography Open Database and relaxing it with the learned potential PET-OMat"}, "ground_state": {"method": "r²SCAN+rVV10", "program": "our DFT code", "energy_above_hull_meV_per_atom": 31, "magnetic_order": "none"}, "notes_on_the_results": {"notes": ["Part of Ga 4p lies far down, among the s bands, which pull its lower mark down to −14.2 eV, and can pull its centre too, which comes out at −6.58 eV, so neither is given as a value.", "Energies are from the valence-band top, and states are counted down to −12 eV, or −17 for Ga 4s, Ga 4p, Se 4p and Cl 3p. A shell may have gaps between its marks, so its centre is a mean and needn't be a level. Weight in a distant band can pull a mark far out, and the centre too."]}, "run_times": {"this_property": ["Our DFT code, r²SCAN+rVV10 single point with density of states (7 atoms, 320 k-points, 2,025-point k-mesh for the density of states): 91 s on 16 vCPUs (Intel Xeon)."]}}